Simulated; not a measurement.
{"formula": "C15H15FN2OS", "space_group": "Cc", "property": "orbital make-up of the electronic states", "method": {"name": "r²SCAN+rVV10, with Löwdin's projections of the states", "program": "our DFT code", "known_error": "In our tests on 61 crystals, our DFT code and VASP agreed within 0.05 eV on a centre and 1 point on a share nine times in ten, but another choice of orbitals often changes a share by 10 to 60% of itself, and typically moves a centre by 0.1 eV, or by 0.3 for an early metal's d and 0.7 for a metal's p."}, "notes": ["Our DFT code projects the states on free atoms' orbitals, made orthogonal by Löwdin's method, and our own script averages over energy, so counts and shares are approximate.", "A shell's centre is the mean energy of the middle 80% of its filled states, over all its element's atoms, and its marks are the means around their 10% and 90% points. Its count includes its share of the bonds, so a formally empty shell has one too.", "Energies are from the valence-band top, and states are counted down to −12 eV. A shell may have gaps between its marks, so its centre is a mean and needn't be a level. Weight in a distant band can pull a mark far out, and the centre too.", "The shares of the highest filled and the lowest empty state are means over any states that are degenerate with them. Those within 0.3 eV can differ, since a flatter band nearby can outweigh that state.", "The rest of the states lies in shells that aren't named, such as most elements' outer s, or in no orbital, as between the atoms.", "The remaining notes are on the crystal's structure and ground state.", "In a crystal of molecules, the gap in r²SCAN+rVV10 was typically 35 to 45% narrower than by G₀W₀ in our tests."], "caution": "Some of these results are doubtful; see the notes after them.", "structure": {"cell": {"a": 10.716, "b": 13.888, "c": 9.341, "beta": 114.49}, "sites": [["C", "4a", 0, 0.0537, 0], ["C", "4a", 0.015, 0.171, 0.2147], ["C", "4a", 0.1402, 0.3088, 0.5883], ["C", "4a", 0.1603, 0.2143, 0.6415], ["C", "4a", 0.1644, 0.3836, 0.6958], ["C", "4a", 0.2064, 0.1929, 0.8009], ["C", "4a", 0.2095, 0.3612, 0.8526], ["C", "4a", 0.2344, 0.267, 0.9112], ["C", "4a", 0.3406, 0.1769, 0.1636], ["C", "4a", 0.3936, 0.1882, 0.3328], ["C", "4a", 0.4219, 0.1053, 0.4267], ["C", "4a", 0.4123, 0.3774, 0.3691], ["C", "4a", 0.4225, 0.2754, 0.427], ["C", "4a", 0.4689, 0.2578, 0.5836], ["C", "4a", 0.4799, 0.4315, 0.6506], ["H", "4a", 0.0435, 0.0177, 0.2405], ["H", "4a", 0.108, 0.0643, 0.0237], ["H", "4a", 0.126, 0.1782, 0.2847], ["H", "4a", 0.1057, 0.3252, 0.4643], ["H", "4a", 0.1413, 0.1555, 0.5589], ["H", "4a", 0.1479, 0.4583, 0.6592], ["H", "4a", 0.2196, 0.1192, 0.8405], ["H", "4a", 0.2786, 0.3169, 0.131], ["H", "4a", 0.3048, 0.4018, 0.3206], ["H", "4a", 0.3758, 0.0007, 0.2659], ["H", "4a", 0.3733, 0.4467, 0.6276], ["H", "4a", 0.401, 0.0387, 0.9552], ["H", "4a", 0.4461, 0.3813, 0.2736], ["H", "4a", 0.466, 0.3138, 0.7947], ["H", "4a", 0.4738, 0.4795, 0.9591], ["O", "4a", 0.3439, 0.0981, 0.1011], ["N", "4a", 0.2822, 0.2564, 0.0733], ["N", "4a", 0.4109, 0.0125, 0.3829], ["S", "4a", 0.4803, 0.1349, 0.624], ["F", "4a", 0.2313, 0.4331, 0.9585]], "relaxed_in": "r²SCAN+rVV10", "starting_structure": "a measured one from the Crystallography Open Database"}, "values": {"filled_shells": {"C 2p": {"electrons_per_atom": 2.7, "centre_eV": -5.78, "lower_mark_eV": -9.9, "upper_mark_eV": -2.1}, "H 1s": {"electrons_per_atom": 0.6, "centre_eV": -6.6, "lower_mark_eV": -10.7, "upper_mark_eV": -3.4}, "O 2p": {"electrons_per_atom": 4.7, "centre_eV": -4.22, "lower_mark_eV": -7.9, "upper_mark_eV": -1.9}, "N 2p": {"electrons_per_atom": 3.7, "centre_eV": -6.62, "lower_mark_eV": -10.6, "upper_mark_eV": -1.5}, "S 3p": {"electrons_per_atom": 3.9, "centre_eV": -4.26, "lower_mark_eV": -8.2, "upper_mark_eV": -1.7}, "F 2p": {"electrons_per_atom": 5.2, "centre_eV": -7.26, "lower_mark_eV": -10.4, "upper_mark_eV": -4.5}}, "shares_within_0.3_eV_of_the_valence_band_top_percent": {"C 2p": 64, "N 2p": 25, "H 1s": 4, "S 3p": 2, "O 2p": 2, "the rest": 2}, "shares_within_0.3_eV_of_the_conduction_band_bottom_percent": {"C 2p": 71, "O 2p": 10, "N 2p": 8, "S 3p": 4, "H 1s": 1, "the rest": 6}, "shares_of_the_highest_filled_state_percent": {"C 2p": 65, "N 2p": 27, "H 1s": 4, "S 3p": 1, "O 2p": 1, "the rest": 2}, "shares_of_the_lowest_empty_state_percent": {"C 2p": 70, "O 2p": 10, "N 2p": 8, "S 3p": 4, "H 1s": 1, "the rest": 7}}, "ground_state": {"method": "r²SCAN+rVV10", "program": "our DFT code", "energy_above_hull_meV_per_atom": 192, "magnetic_order": "none"}, "notes_on_the_results": {"notes": ["What a shell has below the lowest energy that is counted, as in the 2s bands of N, O and F, is left out, so its count can be short. That limit may run through a band here, so the marks and centres of H 1s, N 2p and F 2p may depend on it.", "The remaining notes are on the crystal's structure and ground state.", "Its volume ends 7% smaller than in the measured structure from which it began. The calculation leaves out thermal and zero-point expansion."]}, "run_times": {"this_property": ["Our DFT code, r²SCAN+rVV10 single point with density of states (70 atoms, 48 k-points, 7×7×7 k-mesh for the density of states): 3.6 min on 16 vCPUs (AMD EPYC)."]}}